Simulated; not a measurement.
{"formula": "Ba2BiF8", "space_group": "Imm2", "property": "spontaneous polarisation and its reversal", "method": {"name": "r²SCAN, with a search for a non-polar structure from which the Berry phase could be followed, at 0 K", "program": "The DFT code, with our own scripts for that search", "known_error": "The error of these figures isn't known, since our tests against measurement counted no such run."}, "notes": ["The search went on to far references, which take a large shear, or a shift of over 1.2 Å for some atom or 0.56 Å as a root mean square.", "Of two far references that were found, DFT was given only the one that a learned potential, PET-OMat, chose after relaxing each itself. No value here is the potential's.", "References were sought only in the crystal's primitive cell. An antipolar order that needs a larger cell wasn't tried, and could lie far lower, even below the crystal.", "The values leave out spin–orbit coupling.", "The remaining notes are on the crystal's structure and ground state.", "r²SCAN can choose the wrong magnetic order, or give one to a crystal that really has none."], "caution": "The crystal's structure or ground state is in some doubt; see the notes after the results.", "values": {"spontaneous_polarisation_μC_per_cm2": null, "switching_barrier_upper_bound_meV_per_atom": null, "polar_well_depth_upper_bound_meV_per_atom": null, "ideal_switching_field_upper_bound_MV_per_cm": null}, "structure": {"cell": {"a": 5.611, "b": 13.117, "c": 4.569}, "sites": [["Ba", "4d", 0, 0.3181, 0], ["Bi", "2a", 0, 0, 0.1258], ["F", "4c", 0.2411, 0, 0.4866], ["F", "4d", 0, 0.2041, 0.4823], ["F", "8e", 0.246, 0.1196, 0.9986]], "relaxed_in": "r²SCAN", "starting_structure": "a calculated one from the Alexandria database"}, "ground_state": {"method": "r²SCAN", "program": "dft", "energy_above_hull_meV_per_atom": 53, "magnetic_order": "ferromagnetic", "kind_of_order_is_decided_in_this_method": false}, "notes_on_the_results": {"notes": ["No polarisation or barrier is given. The reference is a non-polar structure halfway to the reversed crystal, but it came out with no gap, or one under 0.15 eV, which in a magnet may be a failing of the calculation. Each atom is taken straight to a nearby place of its kind in the reversed copy, so routes on which a group turns far, and most on which layers slide, aren't tried.", "Relaxed with its symmetry held, the reference has space group Immm, and came out 25.6 meV per atom above the crystal.", "With its own axes and origin, it has a = 4.251 Å, b = 5.549 Å and c = 14.521 Å, with Ba at 4i (0, 0, 0.3267), Bi at 2a (0, 0, 0), F at 4h (0, 0.279, 0.5), F at 4j (0.5, 0, 0.2204) and F at 8l (0, 0.2458, 0.1142).", "This reference did relax, but we give no depth for the polar well where a calculation on its route failed or is in doubt.", "A far one, in space group Immm, lies 209 meV per atom above the crystal. It gives no polarisation, since it came out with no gap, or one under 0.15 eV, which in a magnet may be a failing of the calculation.", "The remaining notes are on the crystal's structure and ground state.", "The magnetic order is undecided, since a rougher run with opposed spins, which are slight within the atomic spheres, ended near or below parallel spins and wasn't followed up.", "In r²SCAN, a gap as narrow as this crystal's is often half the real one, or less.", "By the formula's charges, its Bi has a partly filled s shell, so in the real crystal those ions may split into two valences, and have no moments. In our tests the lowest forms of BaBiO₃, SrBiO₃ and BiO₂ had two Bi sites and no moments."]}, "run_times": {"this_property": ["r²SCAN relaxation, 5 runs (11 atoms, spin-polarised): from 11 s (240 k-points, 2 steps) to 34 s (120 k-points, 18 steps) on 16 vCPUs (AMD EPYC), summing to 1.8 min.", "r²SCAN single point (11 atoms, 560 k-points, spin-polarised): 15 s on 16 vCPUs (AMD EPYC).", "The learned potential PET-OMat, screening of polarisation-switching paths (11 atoms, 2 paths): 14 s on 4 vCPUs (AMD EPYC).", "Together these used 34 vCPU-minutes."]}}